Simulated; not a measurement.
{"title": "the first reaction of F₂ near the Si–Ge back bond of (*Ge)₂(*GeF)SiF, on Si(100)-(2×1), with one F on each dimer atom", "sort": "an etchant's first reaction at a bond", "process": "chemical etching, by neutral molecules or atoms in a vacuum, with no ions, light or solvent", "equation": "the surface + F₂(g) → F (on a further Si46) + F (on its neighbour Ge41 and the site's own Si49), with the surface's Ge41–Si49 (the named bond) parted", "notation": "A star marks an atom that is bound to the rest of the solid, a dot a dangling bond, and (g) one molecule or atom in the gas.", "surface": "Si(100)-(2×1), with one F on each dimer atom. Ge took the place of three of the Si atoms that bind the reacting atom to the solid.", "molecules": ["F₂, fluorine"], "method": {"slab": "The slab was cut from the bulk crystal, with 7 atomic layers and an H-capped back. The lowest 2 layers and their H are held. For this record DFT relaxed all but the 32 held atoms of the slab's 80 (Ge₃Si₅₃H₁₆F₈), in a periodic cell of 10.87 by 10.87 Å at 90° (1.18 nm²) that is 27.5 Å high. The cell's sides and the held atoms' places were set beforehand, with our DFT code, another plane-wave PAW code.", "dft": "Plane-wave PAW DFT in VASP 6.6.1, with a cutoff of 500 eV, a 2×2 mesh of k-points shifted from Γ by 0.5 and 0.5 of a step, Gaussian smearing of 0.01 eV and a dipole correction. Each gas is one molecule in a box, at the same cutoff. The PAW datasets are VASP's F_GW_new, Ge_d, H_GW and Si, whose projectors are applied in real space on slabs. Structures were converged on r²SCAN+rVV10's own forces, to 0.03 eV/Å unless a doubt says otherwise, by our optimiser, in which a learned potential only chooses the next point. Each energy is then a single point from a fresh start, with its total moment held at a whole number. Where a closed shell on a slab had orbitals that polarise easily, or a narrow gap, a start with opposed moments was tried too, and a triplet if that won, if the gap was narrow or, in r²SCAN+rVV10, if one atom had filled and empty levels close together. A molecule with a small gap was tried at other total moments. Other methods began from r²SCAN+rVV10's moments, and on a slab kept an open shell's total. The lowest state is given, and that search can miss a lower one. The values in HSE06-D3(BJ), rev-vdW-DF2 and RPBE are such single points on r²SCAN+rVV10's structures, and not those methods' own minima or saddles. RPBE has no dispersion term, so can put a state that dispersion binds, as it does a large adsorbed molecule, far too high. Short launches in RPBE start each run, seed its spins, and print the charges of r²SCAN+rVV10's orbitals, which they then hold still. Their energies and forces, of which VASP can warn, aren't used. HSE06's exact exchange is on VASP's coarser grid (PRECFOCK = Fast), which by an estimate puts about 1% of such cases off by 0.02 to 0.05 eV, or over 10% of a small value.", "search": "Paths were searched with the potential PET-MAD (PET-MAD-S 1.6, learned from r²SCAN without spin), with D3(BJ) added. From 5 choices of reacting atoms it relaxed 80 poses with the bonds half made, tried to climb from 16 of them to saddles, and drove the bonds from 10 other starts, and found 10 paths, repeats included. The choices were of these sorts: end on; side on. 3 of the lowest paths were then tried in DFT. The record gives one that runs downhill from the gas if there is one, and otherwise the lowest, preferring those without side reactions. A lower path, or another reaction altogether, may exist. Any barrier between the gas and the path's start wasn't searched for in DFT. Beside those counts, a second search from 40 new starts, with another learned potential, offered DFT no further path. Paths that begin after some other reaction were refused.", "zero_point_terms": "They are harmonic, from the vibrations of 10 atoms at and around the reacting bonds, with all the others held. DFT's are from central differences of 0.03 Å, which soften the turning of an X–H, so that a free H₂'s or HF's reads up to about 200i cm⁻¹. "}, "known_errors": ["Where 17 saddles from the same search were set against experiments, mostly for small molecules on silicon and metals, r²SCAN+rVV10's energy from the gas was off by 0.38 eV on average (70% of their mean size), and too low in 16. Against seven measured activation energies of eliminations from silanes, halodisilanes and germanes in the gas, r²SCAN+rVV10 with zero-point terms was off by 0.18 eV on average (8%), and missed our mark on the changes between like reactions (0.28 eV off, or about 100% of their mean size). On those molecules ωB97M-V (7%) and CCSD(T) (5%) met our marks. The highest step of one atom's removal didn't predict the measured activation energies of eight whole etches of Si and SiO₂, and missed our mark. Three of those, all by halogens or their atoms, had a stage for which no path to a stable product was found, and the other five were off by 0.8 eV on average (about 80%). These checks, and any counts of repeated searches, are from calculations in our DFT code, another code. The quickest 26 of 28 steps that were searched afresh in both codes had the same sort of outcome, though in one a search found only a part of the path. Their r²SCAN+rVV10 barriers and other energies differed by a mean 0.018 eV (under 2%), and by at most 0.05 eV but for two reaction energies (0.13 and 0.28 eV), whose searches probably found different products. The other 2 weren't compared.", "In a random 44 steps with a whole barrier, a harder search from another seed moved that by a mean 0.04 eV (3%), and lowered no highest saddle by over 0.05 eV, but in two it found only a barrier 0.3 or 0.5 eV (5 or 48%) higher. Of eight with a partial or stray path, it lowered one by 1.05 eV (75% of those barriers' mean). Of 11 with no barrier, it gave a saddle in one. ", "Energies are electronic ones, extrapolated to no smearing, with no zero-point, thermal or entropy terms and no spin–orbit coupling. They hold for this slab and coverage, and the slab's size wasn't varied for this case.", "Only this bond was searched, so the etchant may react more easily at another. "], "reacting_bonds": {"mechanism_searched": "A search for the cleavage of just this bond found no path from the whole etchant and surface. So this one asked only for one F–F bond's parting beside it, and the equation tells what followed.", "how_the_search_began": "side on", "bonds_to_break": ["F81–F82"], "pairs_that_the_search_drew_together": ["Si49–F81", "Ge41–F82"], "bonds_free_to_break_or_stay": ["Si49–Ge41"]}, "outcome": "No barrier was found along this path. DFT followed it downhill to the reacted state. It starts 0.09 eV below the reactants apart, with the gas's nearest atom 2.9 Å from one of the surface's. The gas can also stay whole, as the adsorbed complex, and the barrier from that is unknown.", "values": [{"quantity": "barrier from the path's start to its end", "definition": "No saddle was found, in r²SCAN+rVV10. The other methods didn't test that.", "eV": {"r²SCAN+rVV10": 0.0}}, {"quantity": "adsorption energy", "definition": "The energy of the adsorbed complex less that of the reactants apart. It's negative where the gas binds, before it reacts. Only places near the reacting sites were searched.", "eV": {"r²SCAN+rVV10": -0.2, "HSE06-D3(BJ)": 0.0, "rev-vdW-DF2": -0.12, "RPBE": 0.25}, "agreement": "The slab's 3 methods with dispersion span 0.20 eV, or 100% of r²SCAN+rVV10's value. RPBE, without dispersion, has the opposite sign to r²SCAN+rVV10.", "zero_point_term_to_add_eV": {"r²SCAN+rVV10": 0.03}}, {"quantity": "reaction energy", "definition": "The energy of the path's end less that of the reactants apart. It's negative where the step releases energy. The product is the minimum in which this path ends, and may not be the lowest.", "eV": {"r²SCAN+rVV10": -5.86, "HSE06-D3(BJ)": -5.52, "rev-vdW-DF2": -5.61, "RPBE": -4.95}, "agreement": "The slab's 3 methods with dispersion agree on the sign, and span 0.34 eV, or 6% of r²SCAN+rVV10's value. RPBE, without dispersion, has the same sign as r²SCAN+rVV10.", "zero_point_term_to_add_eV": {"r²SCAN+rVV10": 0.05}}], "notes": ["DFT's first path had no barrier, and ended on the surface, before anything left, at -5.86 eV from the reactants apart in r²SCAN+rVV10. It then tried the proposed paths whose products the potential put lower. That gave a path whose saddles and end reach -0.14 eV, and whose end, which may be no minimum or may have reacted further, lies at -6.62 eV. It was less sound or not clearly better, so this record gives the first. The first's end lies at -5.86 eV."], "states": {"about": "All of these are r²SCAN+rVV10's, unless a key names another method. An atom's number is its place in the cell, and a bonded neighbour is any atom within about 1.3 times the sum of the covalent radii, which at a saddle can be a mere contact. Energies count from the surface before the step, with any arriving gas far away. A slab's gap and edges are those of the whole thin slab at its k-points, surface states and underside included, so they aren't the material's own. Those points omit Γ, so they can overstate even the slab's gap, and serve only to compare states. Where a molecule has no bound empty level, its LUMO is a state of its box. The dipole is the whole cell's, and is positive where its positive end is on top. Bader's charges are left out where their basins were doubtful, and on a slab with covalent bonds between like atoms, where their signs can mislead. Hirshfeld's are on another scale, and are usually several times smaller. ", "in_order": [{"state": "the surface before the step", "is": "a minimum", "lengths_Å": {"Si49–Ge41": 2.38}, "bonded_neighbours_Å": {"Ge41": "Si49 2.38, Si50 2.39, Si34 2.40, Si37 2.41", "Si49": "F73 1.60, Ge41 2.38, Ge48 2.38, Ge52 2.46"}, "hirshfeld_charges_e": {"Ge41": -0.03, "Si49": 0.21}, "gap_eV": {"r²SCAN+rVV10": 1.45, "HSE06-D3(BJ)": 1.89}, "band_edges_from_the_vacuum_eV": {"r²SCAN+rVV10": {"highest_filled": -6.84, "lowest_empty": -5.39}, "HSE06-D3(BJ)": {"highest_filled": -7.17, "lowest_empty": -5.28}}, "dipole_e_Å": -1.09}, {"state": "the arriving gas", "is": "a molecule of F₂", "lengths_Å": {"F81–F82": 1.4}, "bonded_neighbours_Å": {"F81": "F82 1.40", "F82": "F81 1.40"}, "hirshfeld_charges_e": {"F81": 0.0, "F82": 0.0}, "homo_lumo_gap_eV": {"r²SCAN+rVV10": 4.66, "HSE06-D3(BJ)": 7.13}}, {"state": "the adsorbed complex", "is": "a minimum off the path, the lowest that was found with the gas whole, which may lie at another site", "energy_eV": -0.2, "lengths_Å": {"F81–F82": 1.41, "F82–F78": 2.36, "F81–F74": 2.37}, "bonded_neighbours_Å": {"F74": "Si50 1.61", "F78": "Si54 1.61", "F81": "F82 1.41", "F82": "F81 1.41"}, "hirshfeld_charges_e": {"F74": -0.17, "F78": -0.18, "F81": 0.02, "F82": 0.02}, "gap_eV": {"r²SCAN+rVV10": 0.92, "HSE06-D3(BJ)": 1.89}, "dipole_e_Å": -1.1}, {"state": "the path's start", "is": "no minimum, but the point from which DFT's free relaxation began, as the potential's search placed it", "energy_eV": -0.09, "lengths_Å": {"F81–F82": 1.4, "Si49–F81": 4.26, "Ge41–F82": 5.68, "Si49–Ge41": 2.38}}, {"state": "the path's end", "is": "a minimum", "energy_eV": -5.86, "lengths_Å": {"F81–F82": 2.67, "Si49–F81": 1.64, "Ge41–F82": 3.1, "Si49–Ge41": 3.44}, "bonded_neighbours_Å": {"Ge41": "F81 2.23, Si37 2.36, Si50 2.38, Si34 2.38", "Si49": "F73 1.58, F81 1.64, Ge48 2.38, Ge52 2.43", "F81": "Si49 1.64, Ge41 2.23", "F82": "Si46 1.67"}, "hirshfeld_charges_e": {"Ge41": 0.15, "Si49": 0.36, "F81": -0.11, "F82": -0.21}, "gap_eV": {"r²SCAN+rVV10": 1.11, "HSE06-D3(BJ)": 1.53}, "dipole_e_Å": -1.14, "other_bonds_since_the_reactants": "Ge41–F81 and Si46–F82 formed"}]}, "structures": {"about": "Positions in Å of the reacting groups and the atoms that hold them, with the vacuum along +z. The minima and saddles are r²SCAN+rVV10's. The slab is periodic in its plane, so two bonded atoms may be printed a cell apart.", "the path's start": "Si34 2.70 8.17 12.44; Si37 5.45 5.43 12.26; Ge41 4.13 6.76 13.76; Si46 1.29 9.56 13.71; Ge48 1.39 4.02 13.77; Si49 3.19 4.96 15.00; Si50 5.98 7.67 14.97; Ge52 4.93 3.21 14.94; F73 2.80 5.36 16.49; F81 2.67 7.82 18.11; F82 3.21 8.75 19.01", "the path's end": "Si34 2.62 8.26 12.42; Si37 5.47 5.33 12.22; Ge41 4.39 7.04 13.45; Si46 1.54 9.33 14.24; Ge48 1.41 4.02 13.74; Si49 3.09 4.48 15.35; Si50 6.09 7.76 14.94; Ge52 5.02 3.06 14.95; F73 2.57 4.33 16.83; F81 3.55 6.06 15.27; F82 2.43 8.48 15.37"}, "run_times": ["r²SCAN+rVV10 relaxation in VASP, with the learned potential PET-MAD choosing the steps (80 atoms): 774 s on 16 vCPUs (AMD EPYC).", "r²SCAN+rVV10 single point in VASP, after a rough start in RPBE, 12 runs (80 to 82 atoms): 240 to 1,045 s each on 32 vCPUs (AMD EPYC, Intel Xeon).", "search for the step's paths with the learned potential PET-MAD and D3(BJ), 2 runs (82 atoms): 400 to 5,584 s each on 16 vCPUs (AMD EPYC, Intel Xeon).", "starts for a second search with the learned potential PET-MAD and D3(BJ), 2 runs (82 atoms): 245 to 332 s each on 8 vCPUs (AMD EPYC).", "searches for saddles and their ends with a learned potential, and not DFT, 2 runs (82 atoms): 76 to 182 s each on one shared H100.", "search for the lowest product with the learned potential PET-MAD and D3(BJ) (82 atoms): 276 s on 16 vCPUs (AMD EPYC).", "r²SCAN+rVV10 relaxation in VASP, with the learned potential PET-MAD choosing the steps, 6 runs (80 to 82 atoms): 296 to 1,594 s each on 32 vCPUs (AMD EPYC, Intel Xeon).", "r²SCAN+rVV10 relaxation of a molecule in VASP, with the learned potential PET-MAD choosing the steps (2 atoms): 123 s on 8 vCPUs (AMD EPYC).", "r²SCAN+rVV10 single point of a molecule in VASP, after a rough start in RPBE (2 atoms): 95 s on 8 vCPUs (AMD EPYC).", "rev-vdW-DF2 single point of a molecule in VASP, after a rough start in RPBE (2 atoms): 82 s on 8 vCPUs (AMD EPYC).", "RPBE single point of a molecule in VASP, after a rough start in RPBE (2 atoms): 48 s on 8 vCPUs (AMD EPYC).", "HSE06-D3(BJ) single point of a molecule in VASP, after a rough start in RPBE (2 atoms): 30 s on 8 vCPUs (AMD EPYC).", "rev-vdW-DF2 single point in VASP, after a rough start in RPBE, 7 runs (80 to 82 atoms): 210 to 386 s each on 16 vCPUs (AMD EPYC, Intel Xeon).", "RPBE single point in VASP, after a rough start in RPBE, 7 runs (80 to 82 atoms): 155 to 218 s each on 16 vCPUs (AMD EPYC).", "HSE06-D3(BJ) single point in VASP, after a rough start in RPBE, 7 runs (80 to 82 atoms): 440 to 1,562 s each on 32 vCPUs (AMD EPYC, Intel Xeon).", "r²SCAN+rVV10 force constants by finite differences in VASP, 9 runs (80 to 82 atoms): 2,774 to 8,012 s each on 32 vCPUs (AMD EPYC).", "r²SCAN+rVV10 force constants by finite differences in VASP (2 atoms): 323 s on 8 vCPUs (AMD EPYC).", "r²SCAN+rVV10 search for saddles and their ends in VASP, with the learned potential PET-MAD choosing the steps, 2 runs (82 atoms): 12,466 to 38,842 s each on 32 vCPUs (AMD EPYC, Intel Xeon).", "search for open lines to the bond with the learned potential PET-MAD and D3(BJ) (82 atoms): 540 s on 16 vCPUs (AMD EPYC).", "search for an intact product with the learned potential PET-MAD and D3(BJ) (82 atoms): 397 s on 16 vCPUs (AMD EPYC)."]}